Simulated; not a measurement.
{"film": "amorphous In–Ga oxide (In:Ga = 3:1)", "defect": "an oxygen vacancy", "method": "Plane-wave PAW DFT in VASP 6.6.1, with the potentials In_d, Ga_d_GW, Zn, O and H, at 450 eV, in a periodic amorphous cell of about 72 metal atoms, made self-consistent at the one k-point (¼, ¼, ¼). Each run begins with a rough one in PBEsol, which in a charged cell gives a BRMIX warning, as it starts from neutral atoms. Every run is a single point at a structure that r²SCAN relaxed in our DFT code, in a cell that a learned potential had quenched. A defect's structure is a minimum from a search about one site. It needn't be the lowest there, nor its charge the stable one. The cell has one defect for about 100 O, and a uniform background cancels any charge. Its O are matched to the perfect film's by the least movement, which also names any vacant site, and a distance from the defect is from the nearest of that site and its H. r²SCAN and LAK are meta-GGAs, and HSE06 is a screened hybrid. A quadrupole coupling, as NMR sees it, is C_Q = eQV_zz/h, where V_zz is the largest principal value in size of the electric field gradient at the nucleus, with the atoms at rest and no spin. η is that tensor's asymmetry, from 0 to 1, and near 1 the sign of C_Q means little. Q is 2.85783 for ²H, −25.58 for ¹⁷O, 772 for ¹¹⁵In, 107 for ⁷¹Ga and 122 for ⁶⁷Zn, in mb (Pyykkö, Mol. Phys. 116, 1328, 2018), the last good to 8%. The cores are frozen, so their polarisation is left out. The atoms described are any H, any hydroxyl's O, the nearest metal to any H on metal and, where electrons are trapped, the nearby metal or pair of metals whose spheres gain most s electrons in r²SCAN. Beside an H, those must also match the metals that hold the electrons in our DFT code. If that leaves no O or no metal, the most changed one is added, which is that within 4 Å whose 1s level the defect moves most, up or down. In, Ga and Zn count as bonded to O within 2.65, 2.35 and 2.5 Å, and to H within 2.45, 2.2 and 2.25, and H to O within 1.3.", "film's_making": "The film is modelled by 8 cubic, periodic and stoichiometric cells of 180 atoms, with no surface and no hydrogen of their own. A learned potential cooled each from a melt, at 10 K/ps from 1,900 to 700 K, at no pressure. r²SCAN relaxed the cells to zero pressure, though a cube keeps a shear stress of about 1 GPa, and aged them: it put a vacancy (neutral, and +2) or a proton at each O, or a hydride beside each metal atom, relaxed, undid that and relaxed again, and kept any form that was over 0.04 eV lower with no O–O or metal–metal bond. A wider search can still find lower ones. A sputtered or ALD film isn't made so, and its structure may differ.", "known_errors": "Against PySCF's r²SCAN with all electrons in 11 small molecules, the gradients at In, Ga and Zn were on average 10 to 12% too small with the usual potentials, and 2 to 4% with semicore ones, which free the next s and p shells. With either they were about 4% too small at O, and 3% too large at H. In four cells of amorphous InGaZnO₄, semicore potentials raised In's by 10%, Ga's by 9% and Zn's by 4%. No value here is corrected for that. In five defects' cells with the usual potentials, a cutoff of 600 eV or four k-points moved an element's in r²SCAN by under 1% on average. No larger cell was tried, and no second code has repeated a film.", "lab_check": "Against seven measured couplings of Zn, Ga and O in crystalline oxides and hydroxides, r²SCAN's median miss was 20%, which misses our bar of 15%, LAK's 20% and HSE06's 18%. r²SCAN's were 20 to 26% too small at three Ga, 43% at the one Zn, and up to 17% too large at three O. With semicore potentials, which we tried afterwards, its median miss was 18%. We found none at In or H, or in a film.", "series": "Quadrupole couplings: oxygen vacancies in amorphous In–Ga oxide (In:Ga = 3:1)", "cell": {"name": "cell 3, site 144, from a later search", "atoms_with_no_defect": "In54 Ga18 O108", "side_Å": 13.35, "film's_density_g/cm³": 6.51}, "charge": "+2", "metals_about_the_vacant_site_in_the_perfect_film": "In3Ga", "atoms_within_4_Å_of_the_defect_or_described_below,_by_their_numbers_in_this_cell,_xyz_in_Å": "the vacant site: 0.00 0.00 0.00; Ga 71: 1.62 0.43 -1.17; O 98: 0.33 1.84 -1.21; O 143: 1.88 -1.21 -0.12; In 40: 0.82 -1.28 1.76; O 96: -2.35 0.02 0.52; O 151: 0.22 0.50 2.50; In 37: -1.95 -1.73 -0.60; In 30: -1.37 1.62 1.86; O 162: -0.72 -2.50 1.15; O 92: 1.21 -0.39 -2.76; In 16: -2.43 1.62 -1.07; O 120: -2.16 -0.17 -2.28; O 111: -0.70 -3.17 -1.52; O 160: 3.27 1.20 -1.03; O 145: -2.19 2.90 0.53; O 154: 2.23 2.83 1.05; In 3: 0.91 -2.49 -2.77; In 35: 1.44 3.65 -0.69", "nuclei": [{"nucleus": "¹⁷O of atom 143", "is": "the most changed O within 4 Å", "neighbours_(and_how_many_O_each_metal_has)": "Ga at 1.96 Å (4 O), Ga at 1.97 Å (4 O), In at 2.17 Å (4 O)", "from_the_defect_Å": 2.24, "in_the_perfect_film": "Ga at 1.82 Å (4 O), In at 2.23 Å (5 O), In at 2.24 Å (5 O)", "moved_from_there_Å": 0.87, "in_the_perfect_film_in_r²SCAN": {"C_Q_MHz": 5.37, "η": 0.28}, "C_Q_MHz": {"r²SCAN": 5.03, "LAK": 4.73, "HSE06": 5.28}, "η": {"r²SCAN": 0.89, "LAK": 0.96, "HSE06": 0.83}}, {"nucleus": "⁷¹Ga of atom 71", "is": "the most changed metal within 4 Å", "neighbours": "O at 1.83, 1.84, 1.91 and 1.97 Å; nearest metal Ga at 3.17 Å", "from_the_defect_Å": 2.04, "in_the_perfect_film": "O at 1.84, 1.86, 1.86 and 1.87 Å; nearest metal Ga at 3.21 Å", "moved_from_there_Å": 0.54, "in_the_perfect_film_in_r²SCAN": {"C_Q_MHz": 11.2, "η": 0.78}, "C_Q_MHz": {"r²SCAN": 22.9, "LAK": 22.9, "HSE06": 23.5}, "η": {"r²SCAN": 0.56, "LAK": 0.56, "HSE06": 0.55}}], "other_atoms_within_4_Å": {"columns": "the atom (and its neighbours), its distance from the defect in Å, C_Q in MHz in the perfect film in r²SCAN, the same here in r²SCAN, LAK and HSE06, and η here in r²SCAN", "rows": ["O 98 (In2Ga) 2.23 3.26 -4.22 -4.10 -4.31 0.84", "In 40 (4 O, was 5 O) 2.33 -195 242 241 254 0.54", "O 96 (In3Ga) 2.41 -3.11 3.05 2.85 3.21 0.70", "O 151 (In2Ga) 2.56 5.57 6.03 5.58 6.29 0.44", "In 37 (5 O, was 6 O) 2.67 223 317 312 331 0.58", "In 30 (5 O, was 6 O) 2.82 -325 -333 -329 -352 0.84", "O 162 (In4) 2.84 -2.44 2.90 2.75 3.03 0.84", "O 92 (InGa2) 3.04 4.89 5.55 5.12 5.80 0.19", "In 16 (5 O) 3.11 -264 262 259 275 0.50", "O 120 (In4) 3.14 2.47 2.07 1.99 2.15 0.68", "O 111 (In4) 3.59 2.76 2.18 2.10 2.21 0.88", "O 160 (In2Ga) 3.63 5.56 5.19 4.85 5.42 0.28", "O 145 (In3) 3.67 5.71 5.55 5.14 5.81 0.20", "O 154 (In3) 3.75 4.06 4.27 3.88 4.53 0.52", "In 3 (5 O) 3.83 -118 -269 -266 -284 0.66", "In 35 (5 O) 3.98 171 -133 -132 -140 0.93"]}, "run_times": ["r²SCAN ground state, with core levels and field gradients, in VASP, 2 runs (179 to 180 atoms): 659 to 660 s each on 16 vCPUs (Intel Xeon).", "LAK ground state, with core levels and field gradients, in VASP (179 atoms): 967 s on 16 vCPUs (AMD EPYC).", "HSE06 ground state, with core levels and field gradients, in VASP (179 atoms): 3,752 s on 16 vCPUs (AMD EPYC)."]}